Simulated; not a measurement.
{"formula": "K3Au3Sb2", "space_group": "R-3m", "property": "point defect", "of": {"defect": "Au vacancy"}, "method": {"name": "r²SCAN+rVV10 supercell at one k-point, searched from several starting structures in PBEsol, corrected for its size, and set against HSE06's band edges", "program": "VASP 6.6.1, with our DFT code for the band edges and the permittivity, and pydefect 0.10.1 for the correction"}, "notes": ["Charges from +3 to −1 were calculated, in a supercell of 48 atoms whose images lie 11.8 Å apart. There, at one mean-value k-point, away from Γ, VASP relaxed 13 defect structures with PBEsol, and then, with r²SCAN+rVV10, the best at each charge that the defect held. A relaxation stops, often at its first step in the second functional, once it is predicted to gain under 4 meV more in the first or 8 meV in the second, and that gain is counted. One that runs out of steps may have up to 50 meV left. The size correction (after Kumagai and Oba) uses a static permittivity of 14.5 to 17.2 by axis.", "The remaining notes are on the crystal's structure and ground state.", "Without spin–orbit coupling, a narrow gap in r²SCAN+rVV10 of a compound of Sb, Te, Hg or Tl can be too wide as well as too narrow.", "With spin–orbit coupling a gap in r²SCAN+rVV10 is usually too narrow, so it needn't be nearer the real one than the gap without."], "caution": "Some of these results are doubtful; see the notes after them.", "structure": {"cell": {"a": 6.154, "c": 21.542}, "sites": [["K", "3a", 0, 0, 0], ["K", "6c", 0, 0, 0.4204], ["Au", "9d", 0.5, 0, 0.5], ["Sb", "6c", 0, 0, 0.2599]], "relaxed_in": "r²SCAN+rVV10", "starting_structure": "a measured one from the Crystallography Open Database"}, "values": {"host_band_gap_eV": 1.39, "stable_charges": [1, 0, -1], "transition_levels": [{"charges": "+1/0", "above_valence_band_eV": 0.6, "below_conduction_band_eV": 0.8}, {"charges": "0/-1", "above_valence_band_eV": 0.71, "below_conduction_band_eV": 0.68}], "formation_energy_with_fermi_level_at_valence_band_top_eV": {"+3": 0.95, "+2": 0.55, "+1": 0.3, "0": 0.9, "-1": 1.62}, "formation_energy_with_fermi_level_in_mid_gap_eV": 0.9, "growth_for_these_energies": {"favours_the_defect": "most", "chemical_potentials_from_elements_at_0_K_eV": {"Au": -0.29}, "in_equilibrium_with": ["solid K₂AuSb from the Materials Project", "solid KSb from the Materials Project"]}, "opposite_growth": {"chemical_potentials_from_elements_at_0_K_eV": {"Au": -0.01}, "in_equilibrium_with": ["solid KAu₅ from the Materials Project", "solid K₂Au₃Sb₂ (structure by analogy)"], "adds_to_formation_energy_eV": 0.28}, "unpaired_electrons": {"+1": 0, "0": 1, "-1": 0}, "capture_of_a_carrier": {"charge_before": -1, "captures": "hole", "zero_phonon_line_eV": 0.71, "relaxation_energy_eV": 0.15, "mean_phonon_energy_meV": 10, "huang_rhys_factor": 14.7, "classical_barrier_to_nonradiative_capture_eV": 0.52, "emission_peak_if_radiative_eV": 0.56, "emission_width_at_300_K_eV": 0.21}}, "ground_state": {"method": "r²SCAN+rVV10", "program": "our DFT code", "energy_above_hull_meV_per_atom": 0, "magnetic_order": "none"}, "notes_on_the_results": {"notes": ["Aligned by the mean electrostatic potential, HSE06's valence-band top lies 0.21 eV below r²SCAN+rVV10's, and its conduction-band bottom 0.06 eV above r²SCAN+rVV10's, whose gap is 1.12 eV with the supercell's settings. These values leave out spin–orbit coupling, which narrows the ground state's gap by 0.31 eV. Unless it is said below, a deep level stays put while those edges move, so its depth changes by that edge's shift.", "At a charge of −1, its 2 nearest Sb (at first 2.68 Å away) move about 0.05 Å outwards, and its 4 nearest Au (at first 3.08 Å away) move by under 0.05 Å on average. At a charge of 0, with one unpaired electron and 56% of the atoms' spin on two Sb, its 2 nearest Sb (at first 2.68 Å away) move about 0.15 Å inwards, and its 4 nearest Au (at first 3.08 Å away) move about 0.1 Å outwards. At a charge of +1, one Sb atom nearby moves 1.2 Å towards the site, and then has 2 Au at 2.62 Å, 1 Sb at 3.06 Å and 2 K at 3.42 Å, while one other Sb atom moves 1.2 Å towards the site.", "At a charge of −1 the defect can capture a hole from the valence-band top, which frees 0.71 eV. The atoms then move, by 5.4 amu^½ Å in mass-weighted distance, and give 0.15 eV to phonons, so the emission peaks at 0.56 eV. Of that relaxation, 0.07 eV is the correction for the cell's size, mostly for the ions' polarisation beyond it. The motion and its forces are only those within the cell. By the forces that set off that motion, the phonons' mean energy is 10 meV, and so the Huang–Rhys factor is 15. That makes the band 0.09 eV wide at half its height in the cold, and 0.21 eV at 300 K. The two states' parabolas cross 0.52 eV up, which is the classical barrier to capture without light. Any error in HSE06's gap passes into these energies. Stiff modes rule the phonons' mean energy, so the Huang–Rhys factor is a lower bound. In our tests in GaN, this method's emission peaks were 0.15 to 0.9 eV too low.", "At a charge of +3 and +2, where it isn't stable, the last carriers may be the band's own, which only so small a cell holds near the defect. The charge 0 is stable by only 0.06 eV, which is within this method's error, so it may not be stable at all. Only the nearest neighbours are listed, so longer bonds may be left out."], "on_the_method": {"known_error": "This sort of defect wasn't checked systematically, but donors' levels deeper than 0.1 eV were 0.4 eV from measured ones on average, and anion vacancies' 0.6 eV; formation energies were 0.5 eV off for Schottky and Frenkel pairs, nearly all in halides, and a like calculation of neutral oxygen vacancies was 0.8 eV off."}}, "run_times": {"this_property": ["Our DFT code, r²SCAN single point, 2 runs (8 atoms): 7 s (50 k-points) and 10 s (196 k-points) on 4 vCPUs (AMD EPYC).", "Our DFT code, r²SCAN single point with band energies, 2 runs (8 atoms, 50 k-points): 9 s (bands at 26 k-points) and 13 s (bands at 48 k-points) on 4 vCPUs (AMD EPYC).", "Our DFT code, HSE06 single point with band energies (8 atoms, 108 k-points, bands at 2 k-points): 86 s on 16 vCPUs (Intel Xeon).", "Our DFT code, r²SCAN single point with band energies (8 atoms, 108 k-points, bands at 4 k-points): 8 s on 4 vCPUs (Intel Xeon).", "Our DFT code, r²SCAN DFPT Γ-point phonons, permittivity and Born charges with their ground state (8 atoms, 108 k-points, 7×7×7 k-mesh for the density and further k-points of its own for the field's response): 2.6 min on 16 vCPUs (Intel Xeon).", "pydefect, finite-size charge corrections, 15 runs: 2 to 5 s each on 4 vCPUs, summing to 37 s.", "Its runs, timed or not, include those on the perfect crystal, and any on an element, but not those behind its hull of competing phases."]}}